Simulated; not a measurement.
{"formula": "Mg8RhSn2", "space_group": "Immm", "property": "orbital make-up of the electronic states", "method": {"name": "r²SCAN, with Löwdin's projections of the states", "program": "our DFT code", "known_error": "In our tests on 61 crystals, our DFT code and VASP agreed within 0.05 eV on a centre and 1 point on a share nine times in ten, but another choice of orbitals often changes a share by 10 to 60% of itself, and typically moves a centre by 0.1 eV, or by 0.3 for an early metal's d and 0.7 for a metal's p."}, "notes": ["Our DFT code projects the states on free atoms' orbitals, made orthogonal by Löwdin's method, and our own script averages over energy, so counts and shares are approximate.", "A shell's centre is the mean energy of the middle 80% of its filled states, over all its element's atoms, and its marks are the means around their 10% and 90% points. Its count includes its share of the bonds, so a formally empty shell has one too.", "Energies are from the Fermi level, and states are counted down to −12 eV, or −17 for Sn 5s and Sn 5p. A shell may have gaps between its marks, so its centre is a mean and needn't be a level. Weight in a distant band can pull a mark far out, and the centre too.", "Densities of states are of both spins, and are converged to about 5%, except beside narrow peaks and in dips. Those at the Fermi level are averaged over about 0.1 eV, so beside a steep edge they take in its tail.", "These states are calculated without spin–orbit coupling, which would split Sn 5p."], "caution": "Some of these results are doubtful; see the notes after them.", "values": {"filled_shells": {"Rh 4d": {"electrons_per_atom": 9.0, "centre_eV": -2.29, "lower_mark_eV": -3.2, "upper_mark_eV": -1.5}, "Sn 5s": {"electrons_per_atom": 1.8, "centre_eV": -7.7, "lower_mark_eV": -9.1, "upper_mark_eV": -3.3}, "Sn 5p": {"electrons_per_atom": 4.4, "centre_eV": -2.81, "lower_mark_eV": -5.1, "upper_mark_eV": -0.8}}, "states_at_the_fermi_level_per_eV_per_atom": 0.33, "mean_states_per_eV_per_atom_in_ranges_from_the_fermi_level": {"−1.5 to 0 eV": 0.34, "−0.3 to 0 eV": 0.28, "0 to 0.3 eV": 0.3, "0 to 1.5 eV": 0.32}, "shares_at_the_fermi_level_percent": {"Sn 5p": 27, "Rh 4d": 7, "Sn 5s": 2, "the rest": 64}, "states_at_the_fermi_level_per_eV_per_atom_of_its_element": {"Rh 4d": 0.24, "Sn 5s": 0.044, "Sn 5p": 0.49}}, "structure": {"cell": {"a": 4.756, "b": 6.833, "c": 14.373}, "sites": [["Mg", "4g", 0, 0.2279, 0], ["Mg", "4i", 0, 0, 0.1762], ["Mg", "8l", 0, 0.2434, 0.3674], ["Rh", "2b", 0, 0.5, 0.5], ["Sn", "4j", 0.5, 0, 0.3205]], "relaxed_in": "r²SCAN", "starting_structure": "a calculated one from the Alexandria database"}, "ground_state": {"method": "r²SCAN", "program": "our DFT code", "energy_above_hull_meV_per_atom": 54, "magnetic_order": "none"}, "notes_on_the_results": {"notes": ["Within 1.5 eV of the Fermi level the density of states, per eV and atom and averaged over about 0.1 eV, is highest (0.49) at the lower end of that range. Within 1.5 eV of the Fermi level it is lowest (0.25) at +0.45 eV.", "The rest of the states lies in shells that aren't named, such as most elements' outer s, or in no orbital, as between the atoms. At the Fermi level it is so large that the named shells are a poor description. Most metals' empty p shells aren't projected on, so their neighbours' counts and shares take in part of that weight.", "The remaining notes are on the crystal's structure and ground state.", "The crystal's relaxation began in space group C2/m with 11 atoms in the primitive cell, and ended within 0.03 Å of the higher symmetry of space group Immm."]}, "run_times": {"this_property": ["Our DFT code, r²SCAN single point with density of states (11 atoms, 384 k-points, 2,475-point k-mesh for the density of states): 69 s on 16 vCPUs (AMD EPYC)."]}}